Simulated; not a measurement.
{"molecule": "Nb(OEt)5", "what": "The cross section and rate for the ionisation of pentaethoxoniobium by electrons, with its polarisability, in the gas", "formula": "C10H25NbO5", "ligands": {"OEt": "ethoxo"}, "about": "Each species is calculated as one molecule in vacuum, in its lowest form found. Molecules are chosen to fill series, and some have never been made.", "series": ["The ions of NbX5, in the gas", "The ions of Nb(OEt)ₙ, in the gas"], "method": {"structure": "The lowest form found of the neutral, a singlet, from starts that the learned potential OrbMol-v2 proposed. It was relaxed in ωB97X-D3(BJ), in PySCF.", "cross_section": "The binary-encounter-Bethe (BEB) model of Kim and Rudd (Phys. Rev. A 50, 3954), a formula with no fitted constant, on the binding and kinetic energies of Hartree–Fock orbitals from PySCF 2.15.1. Those are in def2-TZVP. The level with the largest share (92%) of the orbital that ωB97X-D3(BJ)'s ion lacks is moved to ωB97M-V's vertical ionisation energy, as is any that lies above that, and the others keep Hartree–Fock's energies, which are often too deep. The rates depend strongly on those levels, so they're rougher than the peak. It's the total over all the ions that a collision gives, but leaves out excitation followed by autoionisation. Orbitals of like energies are listed together. Atoms beyond Ne have that basis uncontracted, and SBKJC core potentials, after Huo and Kim (Chem. Phys. Lett. 319, 576). Ionisation from those cores is left out.", "on_G₀W₀'s_levels": "The same sum, on ωB97X-D3(BJ)'s orbitals in that basis, with their binding energies from PySCF's G₀W₀ (density-fitted, by analytic continuation), and with no level moved. Each estimates a band of the photoelectron spectrum, without spin–orbit coupling, though beyond about 20 eV a real band often breaks up into satellites. Levels that DFT puts deeper than 40 eV only keep DFT's energies, and are marked so. A level's make-up is Löwdin's, in the free atoms' orbitals.", "dipole_and_polarisability": "ωB97M-V without its VV10 term, in PySCF, with all electrons in x2c-TZVPPall and diffuse functions. The polarisability is the electronic part alone, from the dipole in small static fields."}, "checks_against_measurements": ["On 1 measured peak cross section of a transition metal's compound, BEB on Hartree–Fock's levels is off by 0.30 Å² (2.0%), but that is too few to judge. BEB on G₀W₀'s levels is off by 9.7%.", "The rates, and the cross sections away from the peak, aren't checked.", "On 23 measured first photoelectron bands of transition metals' compounds (mostly closed shells), G₀W₀ is off by a mean of 0.25 eV (2.6%) and at most 0.7 eV, which passes the limit of 5% that was set beforehand. Their deeper levels aren't checked.", "On 16 measured polarisabilities (of hydrides, halides, three metallocenes and OsO4), ωB97M-V is off by a mean of 0.31 Å³ (3.6%), which passes the limit of 6% that was set beforehand, as do its trends. It had no case like this one, so this counts as unchecked."], "vertical_ionisation_energy_eV": {"ωB97M-V": 9.47, "PBE0-D3(BJ)": 8.96, "r²SCAN-D4": 8.48, "B2GP-PLYP-D3(BJ)": 9.49}, "Hartree–Fock_orbitals_[binding_eV,kinetic_eV,electrons]": [[11.5, 54.7, 6, "moved to the ionisation energy"], [11.8, 52.1, 6], [12.2, 48.6, 2], [12.5, 38.9, 2], [12.7, 42.8, 4], [14.0, 35.6, 6], [14.3, 33.0, 10], [14.5, 34.4, 2], [14.8, 35.4, 2], [15.5, 42.8, 6], [16.0, 42.4, 4], [16.6, 40.3, 2], [16.9, 35.8, 4], [17.4, 36.3, 4], [17.6, 39.7, 2], [17.9, 34.8, 6], [18.2, 40.2, 2], [22.4, 40.1, 8], [22.8, 39.6, 2], [27.2, 40.2, 10], [35.4, 71.0, 6], [36.0, 70.1, 4], [49.0, 45.7, 6], [78.3, 31.3, 2], [306.0, 436.0, 20], [558.8, 794.4, 10]], "BEB_cross_section_Å²": {"10 eV": 0.164, "12 eV": 0.864, "15 eV": 3.41, "20 eV": 10.9, "30 eV": 23.2, "50 eV": 34.5, "70 eV": 37.7, "100 eV": 37.7, "200 eV": 30.9, "500 eV": 18.6, "1000 eV": 11.4}, "its_peak": {"eV": 83, "Å²": 38.1}, "BEB_rate_coefficient_for_Maxwellian_electrons_m³_per_s": {"kT = 2 eV": {"value": 6e-16, "with_the_methods'_highest_and_lowest_ionisation_energies": [6e-16, 9.3e-16]}, "kT = 3 eV": {"value": 5.4e-15, "with_the_methods'_highest_and_lowest_ionisation_energies": [5.4e-15, 6.8e-15]}, "kT = 5 eV": {"value": 3.9e-14, "with_the_methods'_highest_and_lowest_ionisation_energies": [3.9e-14, 4.4e-14]}, "kT = 10 eV": {"value": 2.3e-13, "with_the_methods'_highest_and_lowest_ionisation_energies": [2.3e-13, 2.4e-13]}}, "on_G₀W₀'s_levels": {"G₀W₀_levels_[binding_eV,kinetic_eV,electrons,make-up]": [[9.8, 59.1, 6, "73% O 2p"], [10.0, 57.3, 4, "70% O 2p"], [10.2, 55.9, 2, "67% O 2p"], [10.6, 52.2, 2, "55% O 2p, 22% C 2p"], [11.1, 47.5, 2, "42% O 2p, 27% C 2p"], [11.3, 41.5, 2, "31% H 1s, 28% C 2p"], [11.4, 44.0, 2, "32% C 2p, 30% O 2p"], [13.0, 36.0, 6, "46% C 2p, 35% H 1s"], [13.3, 33.6, 10, "48% C 2p, 34% H 1s"], [13.5, 33.5, 4, "46% C 2p, 32% H 1s"], [14.0, 42.3, 6, "55% C 2p, 29% O 2p"], [14.3, 41.3, 4, "49% C 2p, 32% O 2p"], [15.2, 38.4, 4, "47% C 2p, 25% O 2p"], [15.5, 36.0, 4, "48% C 2p, 24% O 2p"], [15.8, 39.4, 2, "39% C 2p, 34% O 2p"], [16.0, 33.4, 6, "49% C 2p, 23% O 2p"], [16.2, 43.2, 2, "37% O 2p, 35% C 2p"], [16.3, 30.6, 2, "49% C 2p, 23% O 2p"], [19.8, 41.7, 2, "31% H 1s, 30% C 2s"], [20.0, 41.5, 8, "31% C 2s, 30% H 1s"], [23.7, 41.8, 10, "50% C 2s, 26% H 1s"], [29.6, 70.8, 8, "62% O 2s"], [30.1, 68.6, 2, "62% O 2s"], [43.2, 45.2, 6, "94% Nb 4p", "DFT's"], [68.3, 31.2, 2, "96% Nb 4s", "DFT's"], [280.0, 435.5, 20, "99% C 1s", "DFT's"], [522.5, 793.8, 10, "100% O 1s", "DFT's"]], "BEB_cross_section_Å²": {"10 eV": 0.0621, "12 eV": 1.44, "15 eV": 5.41, "20 eV": 14.9, "30 eV": 29.0, "50 eV": 41.0, "70 eV": 44.1, "100 eV": 43.5, "200 eV": 35.2, "500 eV": 21.0, "1000 eV": 12.8}, "its_peak": {"eV": 78, "Å²": 44.2}, "BEB_rate_coefficient_for_Maxwellian_electrons_m³_per_s": {"kT = 2 eV": 8.8e-16, "kT = 3 eV": 7.7e-15, "kT = 5 eV": 5.3e-14, "kT = 10 eV": 2.9e-13}, "agreement": "Its first level, at 9.72 eV, is 3% above ωB97M-V's vertical ionisation energy. Its peak is 16% above that on Hartree–Fock's levels, and its rate at kT = 3 eV is 43% above theirs."}, "in_ωB97M-V": {"dipole_moment_D": 1.4, "mean_polarisability_Å³": 29.2}, "atoms_in_ωB97X-D3(BJ)_Å": "Nb 0.000 0.000 0.000; C -3.648 -0.599 0.063; C -2.630 -1.216 -0.884; O -1.361 -1.317 -0.266; H -4.640 -0.538 -0.413; H -3.739 -1.203 0.980; H -3.341 0.419 0.353; H -2.944 -2.233 -1.175; H -2.546 -0.613 -1.805; C 1.275 -3.388 2.049; C 0.286 -2.241 2.195; O 0.650 -1.162 1.375; H 2.291 -3.062 2.323; H 1.293 -3.747 1.008; H 0.992 -4.230 2.702; H 0.247 -1.902 3.247; H -0.731 -2.572 1.910; C -1.370 0.923 3.343; C -0.063 1.373 2.710; O -0.166 1.391 1.299; H -2.194 1.593 3.049; H -1.625 -0.098 3.018; H -1.295 0.927 4.443; H 0.761 0.703 3.012; H 0.194 2.395 3.041; C 3.640 0.277 0.244; C 2.881 -0.663 -0.679; O 1.598 -0.147 -0.994; H 3.745 1.272 -0.216; H 3.105 0.387 1.201; H 4.647 -0.118 0.456; H 3.424 -0.800 -1.629; H 2.764 -1.653 -0.205; C -1.123 3.324 -2.258; C -1.707 2.310 -1.287; O -0.885 1.175 -1.199; H -1.771 4.213 -2.325; H -0.125 3.644 -1.921; H -1.024 2.887 -3.263; H -2.717 2.003 -1.617; H -1.802 2.751 -0.277", "run_times": ["ωB97X-D3(BJ) relaxations of a neutral species, with its vibrations, and its single points in four functionals and with spin–orbit coupling, and its ions at that structure, its Hartree–Fock orbitals and its dipole in small fields, in PySCF (41 atoms): 2,751 s on 32 vCPUs (AMD EPYC).", "ωB97X-D3(BJ) single points of a neutral and its cation, with the neutral's Hartree–Fock orbitals and G0W0 levels, in PySCF (41 atoms): 858 s on 32 vCPUs (Intel Xeon)."]}